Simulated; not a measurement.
{"formula": "NaCdPuCl6", "space_group": "P-31c", "property": "magnetic ground state among collinear orders", "method": {"name": "r²SCAN+U (U = 1 eV on Pu)", "program": "dft", "known_error": "Our tests don't give its error for the magnetic order of a compound of Np or Pu, and it can choose the wrong order, or give one to a crystal that really has none."}, "notes": ["The moments are spins alone, and a site's is that within a sphere whose radius is about 0.4 of its atom's shortest bond.", "The values with spin–orbit coupling rest on a further run, with no atom moved and the spins started along c. All the others leave it out. A small change in an actinide's spin doesn't show that the coupling matters little.", "The moments on plutonium are the spins alone, without the orbital moment, which opposes the spin and is usually as large or larger. The real moments on plutonium, and their order, may be quite different, or they may vanish. With five 5f electrons plutonium's real moment is about 1 μB at most, and with six it is zero, so a larger spin here doesn't mean a larger real moment.", "This is the lowest state found from ten collinear starts.", "With spin–orbit coupling a gap in r²SCAN+U is usually too narrow, so it needn't be nearer the real one than the gap without."], "caution": "Some of these results are doubtful; see the notes after them.", "values": {"magnetic_order": "ferromagnetic", "kind_of_order_is_decided_in_this_method": false, "net_moment_μB_per_formula_unit": 5.0, "magnetisation_T": 0.23, "site_moments_μB": {"Pu": 4.72}, "with_spin_orbit": {"sizes_of_spin_moments_μB": {"Pu": 4.57}, "net_spin_moment_μB_per_formula_unit": 4.86}, "without_it_on_the_same_k_points": {"sizes_of_spin_moments_μB": {"Pu": 4.72}, "net_spin_moment_μB_per_formula_unit": 5.0}}, "structure": {"cell": {"a": 6.867, "c": 12.27}, "sites": [["Na", "2b", 0, 0, 0], ["Cd", "2c", "1/3", "2/3", 0.25], ["Pu", "2d", "2/3", "1/3", 0.25], ["Cl", "12i", 0.0112, 0.3527, 0.1287]], "relaxed_in": "r²SCAN+U (U = 1 eV on Pu)", "starting_structure": "a calculated one from the Alexandria database"}, "ground_state": {"method": "r²SCAN+U", "program": "dft", "energy_above_hull_meV_per_atom": 27}, "notes_on_the_results": {"notes": ["The lowest orders that were compared lie within 1 meV per magnetic atom of each other, so in this method the crystal would order only below about 10 K, if at all, unless other pairs of spins couple more strongly.", "The magnetic order is undecided, since the lowest states are too close to rank with confidence. One of them has opposed spins and no net moment, and the values are for another.", "An order of the f orbitals strains the crystal by up to 0.5%, which is averaged out in the structure that is given.", "The electrons with a U may settle in several states, and this is the lowest that a search found in this cell. The orbitals with a U have less symmetry than the starting structure, and the atoms were free to follow. A run that starts from free atoms' orbitals, with high parallel spins, ends instead in a metal. That lies 56 meV per atom above the lowest state that a search of the orbitals finds, with both on a starting guess that a learned potential had relaxed and DFT hadn't."]}}